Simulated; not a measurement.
{"formula": "Na2SrGeS4", "space_group": "R3c", "property": "the gap in a hybrid that is tuned to an exact condition in this crystal", "method": {"name": "an optimally tuned hybrid, starting from the crystal as relaxed in r²SCAN", "program": "Our DFT code; Quantum ESPRESSO 7.5 and the patched development version 8.0dev_s227 for the tuning; Wannier90 4.0.3", "run_in": "an optimally tuned hybrid with spin–orbit coupling", "in_general": "It is a PBE-based variant of Wing et al.'s hybrid (arXiv:2012.03278). Exact exchange has a share 1/ε∞ at long range. At short range it is tuned until removing an electron from a valence Wannier function costs its level's depth. Elements beyond Ni bring spin–orbit coupling. On 16 simple solids' measured cells, ours missed measured gaps by 0.13 eV on average, 0.4 at worst, allowing for omitted zero-point motion. Quantum ESPRESSO gives the energies, Wannier90 the function, pydefect the images' term and our DFT code the bands. Our own scripts find the share and the function's level and spread, and take spin–orbit coupling and off-mesh edges from a simpler hybrid.", "caveats": ["With r²SCAN's permittivity in place of a hybrid's, this version's gaps lay 0.1 eV under the published method's on average in 16 solids, and 0.3 eV under at most."]}, "notes": ["The crystal as relaxed in r²SCAN was calculated, with no atom moved, in a hybrid based on PBE whose share of exact exchange changes smoothly with the distance between electrons, from one value to another, and is half-way at 1.3 Å. That distance, set by a range parameter of 0.2 per bohr, is held fixed. Quantum ESPRESSO and Wannier90 tuned the share, and our DFT code gave the bands."], "structure": {"cell": {"a": 23.673, "c": 6.948}, "sites": [["Na", "18b", 0.0064, 0.4648, 0], ["Na", "18b", 0.0673, 0.358, 0.8134], ["Sr", "18b", 0.145, 0.0103, 0.2739], ["Ge", "18b", -0.0003, 0.191, 0.7778], ["S", "18b", 0.002, 0.2532, 0.5322], ["S", "18b", 0.0082, 0.1064, 0.6821], ["S", "18b", 0.0741, 0.2534, 0.9915], ["S", "18b", 0.1852, 0.4258, 0.6112]], "relaxed_in": "r²SCAN", "starting_structure": "a measured one from the Crystallography Open Database"}, "values": {"band_gap_by_the_optimally_tuned_hybrid_in_eV": 4.83, "excess_of_the_least_direct_gap_over_the_band_gap_by_the_optimally_tuned_hybrid_in_eV": 0, "tuned_share_of_exact_exchange_at_short_range_in_%": 35.4, "spread_of_the_Wannier_function_that_it's_tuned_on_in_Å²": 1.99}, "notes_on_the_results": {"notes": ["At long range the share is 24.6%, the inverse of the electronic permittivity, which by perturbation theory in r²SCAN is 4.07, the mean of the principal values 4.00, 4.00 and 4.21.", "The share at short range was tuned on a Wannier function of the topmost isolated valence bands (11 per formula unit). Of the functions nearest to S, which make up 97% of the levels near the valence top, it had the highest mean level in a first trial. Its centre is at S, and its spread is 1.99 Å².", "In exact theory, taking an electron out of the highest filled level costs just that level's depth. A solid's bands are too spread out to show whether a hybrid obeys this, so it is asked of the function. In a cell of 96 atoms, with 0.39 eV added for the hole's periodic images, taking the electron out cost 0.11 eV more than the depth at a share of 30%, and 0.01 eV more than the depth at a share of 35%. A straight line through those gives the tuned share, 35.4%. An error of a tenth in the images' term would move that by 1.9 points.", "Band gap in the tuned hybrid, with spin–orbit coupling: 4.83 eV, direct, at Γ. Without the coupling the band gap is the same."]}, "run_times": {"this_calculation": ["Our DFT code, r²SCAN DFPT permittivity and Born charges with their ground state (48 atoms, 8 k-points, further k-points of its own for the field's response): 3.1 min on 16 vCPUs (Intel Xeon).", "pydefect, image-charge correction: 2 s on 4 vCPUs (AMD EPYC).", "Our DFT code, PBE-based global hybrid single point with band energies (48 atoms, 5 k-points, bands at 5 k-points): 5.1 min on 32 vCPUs (AMD EPYC).", "Our DFT code, range-separated hybrid single point (48 atoms, 5 k-points): 1.8 min on 32 vCPUs (AMD EPYC).", "Our DFT code, r²SCAN+SOC single point with band energies (48 atoms, 7 k-points, with a search for the band edges over many further k-points): 4.4 min on 16 vCPUs (Intel Xeon).", "Our DFT code, PBE-based global hybrid+SOC single point (48 atoms, 5 k-points): 31 min on 32 vCPUs (AMD EPYC)."]}}